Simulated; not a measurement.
{"formula": "NiV2S4", "space_group": "C2/m", "property": "Bader charges", "method": {"name": "r²SCAN, with Bader's analysis of the density", "program": "our DFT code", "known_error": "In our tests on over 100 crystals, our DFT code's and VASP's mean charges of an element differed by 0.01 e in the median, and by about 0.3 e at most, in perchlorates, where our DFT code's match a calculation with all the electrons."}, "notes": ["A Bader charge is not an oxidation state: in a salt it's usually smaller, and in an alloy it also counts how the atoms share the space.", "Our own script averages the atoms' charges, and gives any maximum of the density on a bond between two like atoms of a non-metal or metalloid to those atoms.", "Electrons between the atoms, as in an electride, count as an atom's unless the density has a maximum there.", "The remaining notes are on the crystal's structure and ground state.", "Without a U, r²SCAN can turn an insulating sulfide or selenide with moments into a metal, as r²SCAN did GaV₄S₈ in our tests, though most such metals had no gap in HSE06 either.", "r²SCAN can give a metal moments that are too large, or that the real one lacks, and can choose the wrong order."], "values": {"mean_charges_e": {"Ni": 0.82, "V": 1.5, "S": -0.96}, "mean_basin_volumes_Å3": {"Ni": 10.2, "V": 9.3, "S": 20.9}}, "structure": {"cell": {"a": 12.391, "b": 3.44, "c": 5.863, "beta": 115.77}, "sites": [["Ni", "2a", 0, 0, 0], ["V", "4i", 0.2623, 0, 0.2965], ["S", "4i", 0.1158, 0, 0.4475], ["S", "4i", 0.3655, 0, 0.0216]], "relaxed_in": "r²SCAN", "starting_structure": "a calculated one from the Materials Project"}, "ground_state": {"method": "r²SCAN", "program": "our DFT code", "energy_above_hull_meV_per_atom": 10, "magnetic_order": "ferrimagnetic"}, "run_times": {"this_property": ["Our DFT code, r²SCAN single point with Bader charges (7 atoms, 972 k-points, spin-polarised): 28 s on 16 vCPUs (AMD EPYC)."]}}